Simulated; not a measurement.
{"material": "amorphous SiO₂/largely crystalline HfO₂ with an oxide layer of 75% Lu and 25% V", "family": "dipole layers between amorphous silica and largely crystalline hafnia", "design": {"dopant": "Lu", "codopant": "V", "share": 25}, "added_cations_1e14_per_cm2": {"Lu": 5.44, "V": 1.81}, "method": "Learned potentials made this structure. NEP89 quenched the two films, and PET-MAD relaxed them, and then, with every mass set to 25 u, melted the middle of the stack at 5000 K, held it at 3200 K for 4.5 ps, cooled it to 1400 K in 9 ps and then to 100 K, and relaxed it. r²SCAN at 500 eV (PAW, Γ point, dipole correction) then relaxed it for up to 12 steps, towards 0.12 eV/Å. Atoms tagged 0 stayed where the potentials put them, and those tagged 2 moved as one body. The undoped stacks' and crystalline oxides' values were calculated beforehand in the DFT code, with the same PAW files. A threshold shift is the vacuum step of a blank, which is the same stack with a layer of HfO₂, less this stack's.", "check_against_measurements": "This method missed its check: for six elements, differences between mean shifts were 0.32 V off, where 0.25 was allowed and predicting no change gives 0.44. That supports a large change's direction, and not its size. The other quantities are unchecked. No measured shift was compared for Lu. No measured shift was compared for V.", "limits": "There is no silicon channel, gate metal or fixed charge, and the layer was put at the interface by hand. The potentials have no explicit long-range electrostatics. PET-MAD's energies favour large dipoles more than r²SCAN's do, so it probably exaggerates differences between layers. The slab's free faces can set its gap. The melt's height is fixed by an assumed volume for each oxide, which the added thickness mostly repeats.", "note": "This is one small glass. Its step scatters from glass to glass by 0.6 to 1.2 V, depending on the layer, so only the mean of many is a prediction. A state's shares are as the DFT code divides it among the atoms, and another division would give other shares.", "zero_of_the_shifts": "The blank only adds HfO₂ to HfO₂, which should shift nothing, yet its vacuum step lies 0.26 ± 0.05 V from that of the stack with no layer, for an unknown cause. So the zero of these shifts is unsure by about that much, and those from the blank were mostly more negative than the measured ones. This layer's mean shift is negative from the blank and positive from the stack with no layer, so the calculation doesn't show which way it moves a threshold.", "threshold_shift_of_all_cells_V": {"mean": -0.107, "standard_error": 0.081, "cells": 127, "mean_from_the_stack_with_no_layer": 0.166}, "r2SCAN": {"vacuum_step_hafnia_less_silica_eV": -1.127, "slab_gap_eV": 2.69, "highest_filled_state_shares": {"O": 0.9, "Si": 0.0, "Hf": 0.02, "Lu": 0.08, "V": 0.0}, "lowest_empty_state_shares": {"O": 0.3, "Si": 0.0, "Hf": 0.01, "Lu": 0.03, "V": 0.66}, "threshold_shift_V": -0.664, "largest_force_left_eV_per_angstrom": 0.103, "dopants": {"Lu": {"effective_coordination_number": 5.24, "oxygen_bond_angstrom": 2.202, "share_of_its_oxygens_on_Si": 0.31, "share_of_its_oxygens_on_Hf": 0.69}, "V": {"effective_coordination_number": 3.89, "oxygen_bond_angstrom": 1.717, "share_of_its_oxygens_on_Si": 0.0, "share_of_its_oxygens_on_Hf": 0.62}}, "Si_O_Si_bridges": 44, "oxygens_on_one_Si": 8, "O_O_bonds": 0}, "structure_from_the_learned_potentials": {"cell_angstrom": [10.5, 10.5, 29.0], "elements": "O O Si O Si O Si O O O O Si O Si O O Si O O O O O O Si O O O O Si O O O Si Si Si O O Si O O Si O Si O O Si Si O O Si O Si Si O Si Si O O O O O O O O O O O Si O O Si Si Hf O O Hf O Hf Hf O O O O O O Hf O Hf O O O O O Hf Hf O Hf Hf O O Hf Hf O O Hf Hf Hf O O Hf O Hf O O O O O O Hf Hf O O O Hf O Hf O O O O O O O O O O O O Hf O O O Hf Hf O O O Lu O O V O Lu Lu Lu O Lu O O O V O O O Lu O", "tags": "1110001100010010101011111100111101111010010011000101000010111001101101012222221122122222112122221221112112112121112222121212112111211111211211211111111111111111111111", "positions_angstrom": [[5.612, 2.946, 12.903], [3.782, 5.627, 9.68], [1.256, 7.824, 11.24], [10.055, 2.446, 8.87], [4.059, 4.326, 5.92], [10.076, 6.903, 7.712], [5.108, 6.346, 10.358], [7.77, 1.61, 12.355], [9.13, 8.247, 5.834], [6.52, 6.773, 7.675], [8.006, 0.011, 5.766], [3.106, 10.474, 11.89], [5.602, 4.932, 5.854], [1.937, 6.441, 5.612], [1.396, 7.522, 9.636], [5.473, 0.71, 6.503], [7.8, 5.76, 13.317], [7.048, 4.171, 7.907], [7.774, 6.977, 12.214], [9.766, 10.467, 7.618], [8.892, 0.497, 10.097], [5.449, 7.814, 9.682], [3.825, 0.546, 10.518], [3.01, 1.467, 9.406], [3.342, 3.036, 9.638], [10.156, 8.088, 11.425], [3.003, 5.303, 5.074], [2.064, 6.485, 7.238], [8.673, 0.48, 11.685], [6.978, 3.034, 10.396], [1.291, 4.511, 9.092], [4.843, 6.388, 11.914], [3.913, 1.186, 6.347], [8.539, 8.078, 11.334], [7.419, 4.33, 9.508], [4.114, 10.266, 13.15], [1.767, 6.66, 12.183], [9.46, 9.825, 6.128], [6.486, 5.512, 10.058], [7.665, 1.368, 7.96], [1.809, 9.397, 5.87], [8.068, 7.986, 9.76], [6.841, 5.403, 6.852], [6.835, 9.361, 7.879], [8.134, 9.517, 12.031], [10.452, 3.775, 9.697], [6.793, 7.977, 8.734], [0.389, 10.054, 5.345], [3.007, 0.001, 5.637], [3.851, 10.474, 14.769], [3.948, 2.685, 5.628], [2.962, 4.469, 8.922], [1.074, 7.456, 8.073], [0.328, 6.162, 5.308], [9.141, 1.09, 8.635], [9.542, 6.713, 6.186], [2.093, 1.246, 12.458], [3.537, 4.511, 7.401], [2.324, 9.945, 15.06], [4.748, 3.949, 16.774], [9.054, 4.628, 9.722], [3.166, 1.264, 7.792], [1.465, 8.93, 7.433], [0.383, 3.159, 11.186], [2.133, 9.217, 11.587], [2.218, 7.992, 5.108], [10.225, 0.8, 12.222], [6.968, 3.001, 12.044], [8.254, 5.712, 6.072], [1.477, 1.127, 9.944], [6.946, 0.243, 7.009], [0.888, 1.631, 11.376], [9.817, 8.866, 23.488], [2.813, 2.369, 21.919], [8.062, 4.773, 23.915], [8.066, 0.958, 22.4], [9.811, 2.371, 21.916], [4.564, 0.958, 22.403], [4.883, 10.138, 17.992], [8.085, 1.125, 20.329], [2.814, 7.616, 21.903], [1.065, 10.01, 23.92], [6.533, 6.058, 18.284], [8.068, 10.015, 23.921], [9.815, 5.089, 22.1], [6.316, 8.867, 23.492], [6.314, 10.343, 22.111], [1.067, 6.204, 22.383], [4.104, 1.545, 15.162], [6.605, 5.901, 14.449], [4.562, 10.014, 23.926], [2.678, 4.209, 18.635], [9.82, 7.617, 21.9], [2.816, 3.622, 23.501], [6.314, 3.625, 23.496], [8.063, 2.329, 23.872], [3.147, 2.533, 19.798], [9.813, 3.623, 23.498], [9.816, 10.343, 22.104], [1.107, 4.862, 16.566], [2.753, 8.018, 16.271], [5.207, 3.213, 14.85], [4.566, 2.327, 23.876], [3.191, 1.522, 18.123], [6.393, 7.813, 19.65], [1.065, 0.958, 22.398], [9.569, 2.338, 19.723], [8.631, 4.454, 16.777], [1.065, 7.568, 23.859], [8.325, 5.212, 18.734], [1.065, 4.767, 23.916], [4.641, 5.24, 18.33], [9.809, 6.624, 18.208], [8.067, 8.876, 19.838], [6.315, 5.09, 22.095], [8.068, 7.574, 23.854], [6.31, 2.369, 21.916], [2.817, 5.087, 22.102], [2.781, 8.049, 19.769], [8.066, 6.207, 22.381], [4.444, 6.471, 20.074], [4.566, 4.771, 23.917], [6.227, 8.673, 17.776], [2.815, 8.865, 23.491], [1.043, 1.63, 19.91], [6.32, 2.098, 19.777], [1.061, 2.324, 23.873], [4.651, 9.03, 19.748], [10.016, 9.4, 17.834], [8.402, 7.756, 16.046], [6.317, 7.62, 21.902], [1.27, 1.622, 16.334], [6.116, 1.123, 18.109], [1.091, 9.183, 19.89], [0.65, 7.81, 15.861], [3.454, 4.142, 14.492], [4.569, 7.573, 23.854], [7.758, 3.51, 19.518], [1.068, 5.439, 18.54], [2.815, 10.341, 22.107], [7.054, 2.519, 15.703], [4.54, 1.146, 20.34], [4.566, 6.206, 22.382], [9.845, 8.088, 19.774], [8.121, 6.419, 20.301], [2.18, 7.052, 18.084], [4.919, 3.617, 19.643], [1.309, 0.362, 18.096], [9.65, 2.524, 14.992], [4.751, 9.576, 15.832], [9.722, 8.804, 16.252], [1.11, 6.541, 20.298], [0.653, 0.89, 14.517], [3.39, 5.965, 13.259], [5.94, 7.491, 15.84], [4.337, 6.817, 17.035], [9.918, 5.908, 15.78], [3.757, 7.409, 14.685], [10.166, 4.21, 19.314], [9.284, 5.761, 13.92], [8.633, 2.74, 16.28], [9.66, 10.073, 15.16], [7.724, 4.333, 12.525], [2.891, 9.396, 17.84], [2.604, 3.266, 16.45], [9.273, 1.897, 17.721]]}, "structure_after_r2SCAN": {"cell_angstrom": [10.5, 10.5, 29.0], "elements": "O O Si O Si O Si O O O O Si O Si O O Si O O O O O O Si O O O O Si O O O Si Si Si O O Si O O Si O Si O O Si Si O O Si O Si Si O Si Si O O O O O O O O O O O Si O O Si Si Hf O O Hf O Hf Hf O O O O O O Hf O Hf O O O O O Hf Hf O Hf Hf O O Hf Hf O O Hf Hf Hf O O Hf O Hf O O O O O O Hf Hf O O O Hf O Hf O O O O O O O O O O O O Hf O O O Hf Hf O O O Lu O O V O Lu Lu Lu O Lu O O O V O O O Lu O", "tags": "1110001100010010101011111100111101111010010011000101000010111001101101012222221122122222112122221221112112112121112222121212112111211111211211211111111111111111111111", "positions_angstrom": [[5.684, 2.998, 12.716], [3.788, 5.63, 9.686], [1.269, 7.866, 11.221], [10.055, 2.446, 8.87], [4.059, 4.326, 5.92], [10.076, 6.903, 7.712], [5.136, 6.332, 10.333], [7.792, 1.533, 12.294], [9.13, 8.247, 5.834], [6.52, 6.773, 7.675], [8.006, 0.011, 5.766], [3.166, 10.502, 11.8], [5.602, 4.932, 5.854], [1.937, 6.441, 5.612], [1.41, 7.531, 9.63], [5.473, 0.71, 6.503], [7.904, 5.601, 13.158], [7.048, 4.171, 7.907], [7.797, 6.909, 12.176], [9.766, 10.467, 7.618], [8.9, 0.423, 10.06], [5.453, 7.803, 9.669], [3.859, 0.535, 10.415], [3.022, 1.482, 9.375], [3.339, 3.046, 9.642], [10.17, 8.102, 11.412], [3.003, 5.303, 5.074], [2.064, 6.485, 7.238], [8.708, 0.407, 11.649], [7.061, 2.947, 10.265], [1.3, 4.518, 9.061], [4.922, 6.418, 11.889], [3.913, 1.186, 6.347], [8.555, 8.035, 11.313], [7.453, 4.316, 9.481], [4.266, 10.388, 12.974], [1.768, 6.705, 12.172], [9.46, 9.825, 6.128], [6.494, 5.465, 10.056], [7.665, 1.368, 7.96], [1.809, 9.397, 5.87], [8.077, 7.956, 9.745], [6.841, 5.403, 6.852], [6.835, 9.361, 7.879], [8.138, 9.46, 12.022], [10.463, 3.789, 9.673], [6.793, 7.977, 8.734], [0.389, 10.054, 5.345], [3.007, 0.001, 5.637], [4.096, 10.692, 14.587], [3.948, 2.685, 5.628], [2.968, 4.474, 8.92], [1.074, 7.456, 8.073], [0.328, 6.162, 5.308], [9.141, 1.09, 8.635], [9.542, 6.713, 6.186], [2.146, 1.288, 12.349], [3.537, 4.511, 7.401], [2.561, 10.137, 14.888], [5.014, 4.233, 16.545], [9.078, 4.654, 9.676], [3.166, 1.264, 7.792], [1.465, 8.93, 7.433], [0.415, 3.168, 11.153], [2.162, 9.249, 11.561], [2.218, 7.992, 5.108], [10.27, 0.767, 12.123], [7.045, 2.921, 11.901], [8.254, 5.712, 6.072], [1.484, 1.122, 9.87], [6.946, 0.243, 7.009], [0.903, 1.631, 11.291], [10.063, 9.154, 23.189], [3.059, 2.657, 21.62], [8.308, 5.061, 23.616], [8.312, 1.247, 22.1], [10.057, 2.659, 21.617], [4.81, 1.247, 22.104], [5.183, 10.333, 17.663], [8.33, 1.39, 20.038], [3.059, 7.905, 21.604], [1.311, 10.299, 23.621], [6.792, 6.306, 17.887], [8.314, 10.303, 23.621], [10.061, 5.378, 21.801], [6.562, 9.156, 23.193], [6.56, 10.632, 21.811], [1.312, 6.493, 22.084], [4.416, 1.714, 15.025], [6.679, 5.541, 14.296], [4.808, 10.303, 23.626], [2.946, 4.504, 18.41], [10.066, 7.905, 21.601], [3.061, 3.91, 23.202], [6.56, 3.914, 23.197], [8.309, 2.617, 23.573], [3.396, 2.801, 19.533], [10.059, 3.912, 23.199], [10.062, 10.632, 21.805], [1.401, 5.054, 16.291], [2.959, 8.271, 16.034], [5.553, 3.554, 14.654], [4.812, 2.615, 23.577], [3.389, 1.816, 17.858], [6.708, 8.071, 19.353], [1.311, 1.246, 22.099], [9.819, 2.599, 19.44], [8.92, 4.622, 16.489], [1.311, 7.857, 23.559], [8.568, 5.445, 18.411], [1.311, 5.055, 23.617], [4.905, 5.468, 18.135], [10.048, 6.831, 17.865], [8.374, 9.105, 19.547], [6.561, 5.379, 21.796], [8.314, 7.863, 23.555], [6.556, 2.658, 21.616], [3.063, 5.376, 21.803], [3.069, 8.31, 19.451], [8.312, 6.496, 22.082], [4.694, 6.722, 19.83], [4.812, 5.06, 23.617], [6.571, 8.905, 17.454], [3.06, 9.154, 23.191], [1.284, 1.875, 19.661], [6.569, 2.328, 19.484], [1.306, 2.612, 23.574], [4.974, 9.266, 19.432], [10.304, 9.551, 17.537], [8.632, 7.833, 15.722], [6.563, 7.908, 21.603], [1.493, 1.814, 16.092], [6.358, 1.347, 17.821], [1.366, 9.443, 19.63], [0.868, 7.996, 15.498], [3.66, 4.205, 14.309], [4.814, 7.862, 23.555], [7.992, 3.732, 19.149], [1.314, 5.675, 18.243], [3.061, 10.63, 21.808], [7.312, 2.654, 15.485], [4.777, 1.409, 20.049], [4.811, 6.494, 22.082], [10.161, 8.312, 19.454], [8.328, 6.634, 19.983], [2.259, 7.388, 17.79], [5.184, 3.865, 19.397], [1.548, 0.596, 17.866], [9.877, 2.662, 14.712], [4.962, 9.678, 15.577], [9.928, 8.925, 15.974], [1.34, 6.799, 19.996], [0.847, 1.029, 14.336], [3.44, 6.008, 13.181], [6.148, 7.544, 15.738], [4.516, 7.152, 17.0], [10.209, 6.062, 15.483], [3.978, 7.419, 14.584], [10.406, 4.47, 19.036], [9.382, 5.66, 13.738], [8.896, 2.899, 16.026], [9.823, 10.206, 14.91], [7.901, 4.221, 12.308], [3.174, 9.662, 17.622], [2.89, 3.411, 16.216], [9.568, 2.07, 17.456]]}, "run_times": ["melt and quench of 2 cells with the learned potential PET-MAD, 64 runs (166 atoms): 2,154 to 5,784 s each on 4 vCPUs (AMD EPYC, Intel Xeon).", "r²SCAN relaxation, 128 runs (166 atoms): 105 to 1,331 s each on 16 vCPUs (AMD EPYC, Intel Xeon).", "HSE06 single point, 4 runs (166 atoms): 448 to 877 s each on 16 vCPUs (AMD EPYC, Intel Xeon)."]}